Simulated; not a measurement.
{"formula": "Zr2Ni4InAl", "space_group": "P-3m1", "property": "optical response and colour of a metal", "method": {"name": "r²SCAN", "program": "dft", "known_error": "In our tests on 21 metals, its reflectance near 633 nm missed the measured one by 4 percentage points in the median, but by 19 to 28 in copper, TiN and AuAl₂, and in an earlier test by 38 in VN."}, "notes": ["The spectrum is that of independent particles, without local fields or spin–orbit coupling. The free electrons' damping isn't calculated, but taken as 0.1 eV. The transitions between bands are smeared by 0.1 eV, and their lifetimes, which would smooth peaks and dips, are left out.", "A reflectance is a flat surface's at normal incidence, and the colour is that of its mirror reflection in daylight. They and ε are means over polarisations. The film is free-standing and has that mean ε, and the sunlight is AM1.5G. The sphere is far smaller than the wavelength, and a value for a range is a mean over photon energy. The dip is the lowest clear local minimum from 390 to 750 nm, and its place is only rough.", "The lowest plasmon is taken as the first energy at which ε₁ rises through zero with an ε₂ under 2, or under 5 if that zero is sharp. The strongest peak of energy loss can lie far higher. Over 8 eV ε₁ often grazes zero, so the plasmon can be many eV wide, and another zero could have counted. Its energy hasn't been tested against measurement."], "structure": {"cell": {"a": 4.183, "c": 8.033}, "sites": [["Zr", "2d", "1/3", "2/3", 0.2554], ["Ni", "2d", "1/3", "2/3", 0.582], ["Ni", "2d", "1/3", "2/3", 0.9048], ["In", "1a", 0, 0, 0], ["Al", "1b", 0, 0, 0.5]], "relaxed_in": "r²SCAN", "starting_structure": "a calculated one from the Open Quantum Materials Database"}, "values": {"unscreened_plasma_energy_of_free_electrons_eV": 4.34, "least_unscreened_plasma_energy_over_polarisations_eV": 3.85, "polarisation_of_plasmon_and_onset": "across c", "lowest_plasmon_eV": 14.22, "interband_onset_eV": null, "reflectance_percent": {"450 nm": 50, "550 nm": 46, "633 nm": 41, "650 nm": 40}, "permittivity_at_633_nm": {"ε1": 8.2, "ε2": 13}, "dip_in_reflectance": {"wavelength_nm": 660, "reflectance_percent": 39}, "interband_ε2": {"0.5 eV": 26, "0.75 eV": 36, "1 eV": 23, "1.25 eV": 20, "1.5 eV": 15, "2 eV": 14, "3 eV": 16, "5 eV": 9.4}, "colour_CIELAB": {"L*": 73, "a*": -4, "b*": -4, "C*": 5}, "sunlight_absorbed_by_an_opaque_piece_percent": 48, "daylight_through_a_10_nm_film_percent": 27, "width_of_hyperbolic_range_eV": 0.0, "absorption_of_a_small_sphere_in_water_um2_per_um3": {"400 to 700 nm": 12, "700 to 1350 nm": 7.6}, "mean_interband_ε2_from_800_to_2500_nm": 24}, "ground_state": {"method": "r²SCAN", "program": "dft", "energy_above_hull_meV_per_atom": 30, "magnetic_order": "none"}, "notes_on_the_results": {"notes": ["The free electrons' plasma energy is 4.34 eV (4.6 across c and 3.8 along c). The plasmon is given for light polarised across c, where the crystal conducts best. That polarisation's ε₁ first rises through zero at 1.51 eV, but with an ε₂ of 14 that is too damped to count as a plasmon. The lowest zero that is sharp, or has little loss, is the plasmon at 14.22 eV.", "Up to 8 eV, the mean ε₂ of the transitions between bands has local peaks of 36 at 0.8 eV, 21 at 2.6 eV and 6.3 at 6.8 eV. For light polarised across c, the ε₂ of the transitions between bands is already over 1 at 0.3 eV, the lowest energy that is looked at, so no onset is given. A clear window, in which it stays under 1 just above the plasmon, is looked for only where the plasmon lies under 5 eV.", "At 633 nm, depending on the polarisation, it reflects 44% across c and 35% along c, a contrast of 8 points by the unrounded values.", "Between 0.5 and 5 eV, a small sphere of it in water absorbs with its most prominent peak at 1.76 eV, where its cross-section for each volume is 11 μm² per μm³ and ε is 2.6 + 11i for the polarisation that absorbs most. By 5 eV that cross-section has risen further, to 56. The sphere's plasmon needs ε₁ near −3.5 and a small ε₂.", "From 0.78 eV to 1.35 eV, ε₁ is negative for one polarisation and positive for another, and that is the widest of several such stretches. But to count as hyperbolic it has to be larger in size than ε₂ in both, and no such range is 0.05 eV wide. Within that stretch it comes nearest at 1.04 eV, where ε is −16 + 22i across c and 6.6 + 25i along c."]}, "run_times": {"this_property": ["r²SCAN single point with independent-particle optics (8 atoms, 576 k-points, 125 bands, k·p interpolation between the k-points): 3.2 min on 4 vCPUs (Intel Xeon)."]}}